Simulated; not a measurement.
{"formula": "Ba3Hf2O7", "space_group": "I4/mmm", "property": "point defect", "of": {"defect": "Hf on Ba's site", "site": ["Ba", "4e", 0, 0, 0.1861]}, "method": {"name": "HSE06 supercell at one k-point, with the atoms held where r²SCAN left them after a search in PBEsol, and corrected for its size", "program": "VASP 6.6.1, with our DFT code for the band gap and the permittivities, and pydefect 0.10.1 for the correction"}, "notes": ["Only the nearest neighbours are listed, so longer bonds may be left out.", "The remaining notes are on the crystal's structure and ground state.", "The gap in r²SCAN is typically 20 to 30% too narrow, by our tests."], "caution": "Some of these results are doubtful; see the notes after them.", "values": {"host_band_gap_eV": 5.19, "stable_charges": [2, 1, 0], "further_charges_may_be_stable": true, "transition_levels": [{"charges": "+2/+1", "above_valence_band_eV": 4.4, "below_conduction_band_eV": 0.78}, {"charges": "+1/0", "above_valence_band_eV": 4.45, "below_conduction_band_eV": 0.73}]}, "structure": {"cell": {"a": 4.174, "c": 21.815}, "sites": [["Ba", "2a", 0, 0, 0], ["Ba", "4e", 0, 0, 0.1861], ["Hf", "4e", 0, 0, 0.4032], ["O", "2b", 0, 0, 0.5], ["O", "4e", 0, 0, 0.3078], ["O", "8g", 0, 0.5, 0.0958]], "relaxed_in": "r²SCAN", "starting_structure": "a calculated one from the Materials Project"}, "ground_state": {"method": "r²SCAN", "program": "our DFT code", "energy_above_hull_meV_per_atom": 0, "magnetic_order": "none"}, "notes_on_the_results": {"notes": ["Charges from +3 to 0 were calculated, in a supercell of 108 atoms whose images lie 12.5 Å apart. There, at one mean-value k-point, away from Γ, VASP relaxed 17 defect structures with PBEsol, and then, with r²SCAN, the best at each charge that the defect held. A relaxation stops, often at its first step in the second functional, once it is predicted to gain under 4 meV more in the first or 8 meV in the second, and that gain is counted. One that runs out of steps may have up to 50 meV left. The size correction (after Kumagai and Oba) uses a static permittivity of 22 to 34 by axis. Of two sites it is on the one that is lowest at a charge of +2, by 0.84 eV in PBEsol. Its other charges were started only there, and on another site its levels may differ.", "VASP then ran HSE06 on three of the defect's structures and on the perfect cell, with the atoms held. Those are the states that were stable in r²SCAN or might become so, with any other spin that lay lowest in PBEsol but that neither of the two could hold, and the hybrid hasn't tested any other charge. The valence-band top is the perfect cell's highest level, moved by r²SCAN's step from its k-point to the true top, and the gap of 5.2 eV is HSE06's by our DFT code. These values leave out spin–orbit coupling, which narrows the ground state's gap by 0.04 eV.", "As the Fermi level rises through the gap, the defect's charge goes from +2 to +1, then 0. (+2/+1) lies 4.40 eV above the valence-band top and 0.78 eV below the conduction-band bottom. (+1/0) lies 4.45 eV above the valence-band top and 0.73 eV below the conduction-band bottom. No negative state was found to be stable in the gap.", "Counting from the valence-band top, the study from r²SCAN's energies, in the same gap, has (+2/+1) at 4.36 eV; (+1/0) at 4.47 eV.", "At a charge of +2, it has 6 O at 1.95 to 2.43 Å, where Ba had 9 O at 2.66 to 2.95 Å (of which 3 O are now 3.44 to 3.73 Å away), and lies 0.7 Å off the site, and one O atom has moved 1.0 Å towards the defect's site. At a charge of +1, with one unpaired electron and 78% of the atoms' spin on one Hf, it has 4 O at 1.99 to 2.27 Å, where Ba had 9 O at 2.66 to 2.95 Å (of which 5 O are now 3.32 to 3.83 Å away), and lies 0.9 Å off the site. At a charge of 0, it has 4 O at 2.03 to 2.33 Å, where Ba had 9 O at 2.66 to 2.95 Å (of which 5 O are now 3.52 to 4.02 Å away), and lies 1.1 Å off the site.", "Where Hf has a partly filled d or f shell, its levels are less sure, since its structures and spins come from semilocal functionals, and a hybrid too can misplace such a shell. No run was made at a negative charge, since the search stops where PBEsol shows no level of the defect's own for more electrons, so such a state isn't ruled out.", "The charge +1 is stable by only 0.02 eV, which is within this method's error, so it may not be stable at all. HSE06 often makes so wide a gap too narrow, by a few tenths of an eV or, in the widest, by over 2 eV, so levels may lie further from one edge or both than is given, and one just inside the true gap may be missed."], "on_the_method": {"known_error": "This sort of defect wasn't checked systematically, but donors' levels deeper than 0.1 eV were 0.3 eV from measured ones on average, and anion vacancies' 0.5 eV."}}, "run_times": {"this_property": ["Our DFT code, r²SCAN single point (12 atoms, 64 k-points): 14 s on 4 vCPUs (AMD EPYC 7R43).", "Our DFT code, HSE06 single point with band energies (12 atoms, 25 k-points, bands at 5 k-points): 24 s on 16 vCPUs (AMD EPYC).", "Our DFT code, r²SCAN single point with band energies (12 atoms, 147 k-points, bands at 4 k-points): 14 s on 4 vCPUs (Intel Xeon Platinum 8488C).", "Our DFT code, r²SCAN DFPT Γ-point phonons, permittivity and Born charges with their ground state (12 atoms, 64 k-points, further k-points of its own for the field's response): 27 s on 16 vCPUs (Intel Xeon).", "pydefect, finite-size charge corrections, 15 runs: 2 to 4 s each on 4 vCPUs, summing to 41 s.", "Its runs, timed or not, include those on the perfect crystal, and the semilocal search for the defect's structures."]}}